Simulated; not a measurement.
{"formula": "PbTe", "space_group": "P6_3/mmc", "property": "effective masses", "method": {"name": "r²SCAN+rVV10 without spin–orbit coupling or phonons, as the bare bands' conductivity masses, averaged over each edge's carriers at 300 K", "program": "The DFT code and BoltzTraP2 26.3.1", "known_error": "In our tests on two lead chalcogenides, of whose gaps spin–orbit coupling takes much, masses without it were about four times the measured ones or more."}, "notes": ["A carrier's mass is the harmonic mean over directions.", "The distance to the next band is the least at one k-point, among the states within 0.1 eV of the edge.", "The remaining notes are on the crystal's structure and ground state.", "Without spin–orbit coupling, the gap in r²SCAN+rVV10 of a compound of Pb, Bi or Po can be far wider than the real one, as it is in PbTe and Bi₂Te₃.", "With spin–orbit coupling a gap in r²SCAN+rVV10 is usually too narrow, so it needn't be nearer the real one than the gap without."], "caution": "Some of these results are doubtful; see the notes after them.", "values": {"electron_mass_mₑ": 0.13, "electron_masses_by_direction_mₑ": {"in the ab plane": 0.28, "along c": 0.066}, "electron_density_of_states_mass_mₑ": 0.34, "effective_density_of_conduction_states_at_300_K_per_cm3": 5e+18, "conduction_bottom_at": "M", "distance_to_the_next_conduction_band_eV": 0.88, "hole_mass_mₑ": 0.36, "hole_masses_by_direction_mₑ": {"in the ab plane": 0.53, "along c": 0.22}, "hole_density_of_states_mass_mₑ": 3.6, "effective_density_of_valence_states_at_300_K_per_cm3": 1.7e+20, "valence_top_at": "Γ", "distance_to_the_next_valence_band_eV": 0.0}, "measured": ["Measured on PbTe (halite, Fm-3m): electron mass 0.21 m_e (density-of-states).", "Measured on PbTe (cubic, Fm-3m): electron mass 0.22 m_e (298 K).", "Measured on PbTe (halite, Fm-3m): hole mass 0.14 m_e (density-of-states).", "Measured on PbTe (halite, Fm-3m): hole mass 0.2 m_e (300 K).", "Measured on PbTe (Fm-3m): hole mass 0.2 m_e (overall value)."], "structure": {"cell": {"a": 4.421, "c": 8.128}, "sites": [["Pb", "2c", "1/3", "2/3", 0.25], ["Te", "2a", 0, 0, 0]], "relaxed_in": "r²SCAN+rVV10", "starting_structure": "a calculated one from the Alexandria database"}, "ground_state": {"method": "r²SCAN+rVV10", "program": "dft", "energy_above_hull_meV_per_atom": 110, "magnetic_order": "none"}, "notes_on_the_results": {"notes": ["Spin–orbit coupling, which is left out, takes much of HSE06's gap, so the real masses may be far from these, and even several times lighter.", "With spin–orbit coupling HSE06 leaves little or no gap, so the real crystal may be a semimetal without these band edges.", "The remaining notes are on the crystal's structure and ground state.", "The crystal lies 110 meV per atom above another structure of this formula, a measured one (COD 9011358) in space group Fm-3m.", "Spin–orbit coupling takes the ground state's density of states at the Fermi level from 0.00 to 0.11 per eV per atom."]}, "run_times": {"this_property": ["r²SCAN+rVV10 single point with band energies, 4 runs (4 atoms, 196 k-points): from 8 s (bands at 42 k-points) to 14 s (bands at 245 k-points) on 4 vCPUs (AMD EPYC), summing to 44 s.", "r²SCAN+rVV10 single point with band energies, 2 runs (4 atoms, 196 k-points, bands at 320 k-points): 6 to 7 s each on 16 vCPUs (AMD EPYC).", "BoltzTraP2, band interpolation and Boltzmann transport (4 atoms, 5 bands, 746 irreducible k-points): 48 s on 4 vCPUs (AMD EPYC).", "Together these used 9.6 vCPU-minutes."]}}